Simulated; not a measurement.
{"formula": "Ca3SbP", "space_group": "P2_1/c", "property": "relaxed structure and formation energy", "method": {"name": "r²SCAN+rVV10", "program": "dft"}, "notes": ["A learned potential took the relaxation's first steps, and DFT finished it. No distortion of lower symmetry was looked for, except any that an order of spins or orbitals brings, so the crystal may be unstable against one.", "The values with spin–orbit coupling rest on a further run, with no atom moved. All the others leave it out.", "The hull is built from a list of measured and predicted phases of these elements, in the same method. Most of those were relaxed by a learned potential and then loosely by DFT, which in a few left the potential's cell as it was.", "A label such as Ca1 counts that element's sites, in the structure's order.", "The formation energy is relative to fcc Ca, rhombohedral Sb and black P (measured enthalpies usually start from red P or else from white P, which lies higher).", "The gap in r²SCAN+rVV10 is typically 20 to 30% too narrow, by our tests."], "structure": {"cell": {"a": 8.396, "b": 9.374, "c": 7.645, "beta": 111.68}, "sites": [["Ca", "4e", 0.0029, 0.0875, 0.2971], ["Ca", "4e", 0.2786, 0.0965, 0.0703], ["Ca", "4e", 0.3544, 0.7051, 0.9712], ["Sb", "4e", 0.3516, 0.0776, 0.6953], ["P", "4e", 0.1098, 0.656, 0.6033]], "relaxed_in": "r²SCAN+rVV10", "before_relaxation": {"source": "a calculated one from the Alexandria database", "space_group": "P2_1/c", "cell": {"a": 8.47, "b": 9.424, "c": 7.692, "beta": 111.67}, "sites": [["Ca", "4e", 0.0026, 0.0883, 0.297], ["Ca", "4e", 0.2788, 0.0965, 0.0714], ["Ca", "4e", 0.3532, 0.7058, 0.9697], ["Sb", "4e", 0.3517, 0.077, 0.6956], ["P", "4e", 0.1096, 0.6555, 0.6026]]}}, "values": {"formation_energy_eV_per_atom": -1.259, "energy_above_hull_meV_per_atom": 29, "cohesive_energy_eV_per_atom": 3.86, "band_gap_eV": 1.51, "gap_is_direct": false, "least_direct_gap_eV": 1.73, "density_g_per_cm3": 3.24, "volume_Å3_per_atom": 27.96, "magnetic_order": "none", "formation_energy_with_spin_orbit_eV_per_atom": -1.259, "band_gap_with_spin_orbit_eV": 1.45, "least_direct_gap_with_spin_orbit_eV": 1.72, "dimensions_of_bonding": 3, "is_polar": false, "nearest_neighbours_Å": {"Ca–P": 2.79, "Ca–Sb": 3.15}, "neighbours": {"Ca1": "3 P (1 at 2.79, 1 at 2.92 and 1 at 3.03 Å), 2 Sb at 3.36 and 3.37 Å and 2 Ca at 3.37 and 3.40 Å", "Ca2": "2 P at 2.82 and 3.08 Å, 3 Sb (1 at 3.15, 1 at 3.19 and 1 at 3.38 Å) and 2 Ca at 3.37 and 3.40 Å", "Ca3": "2 P at 2.84 and 2.91 Å and 3 Sb (1 at 3.16, 1 at 3.39 and 1 at 3.48 Å) [1 more Sb at 4.08 Å]", "Sb": "8 Ca at 3.15 to 3.48 Å [1 more Ca at 4.08 Å]", "P": "7 Ca at 2.79 to 3.08 Å"}, "lowest_mixture_of_other_formulas": [{"formula": "Ca5Sb2P", "space_group": "Pnma", "share_of_atoms": 0.448, "formation_energy_eV_per_atom": -1.255, "structure_is_by_analogy": true}, {"formula": "Ca4P3", "space_group": "Pbam", "share_of_atoms": 0.336, "formation_energy_eV_per_atom": -1.353, "structure_is_by_analogy": true}, {"formula": "Ca16Sb11", "space_group": "P-42_1m", "share_of_atoms": 0.216, "formation_energy_eV_per_atom": -1.224, "structure_is_from": "Alexandria"}], "energy_above_that_mixture_meV_per_atom": 22}, "notes_on_the_results": {"notes": ["Through its 3 P, Ca1 shares edges with 4 Ca, and corners with 10 Ca (Ca–P–Ca 82 to 169°). Through its 2 P, Ca2 shares edges with 3 Ca, and corners with 6 Ca (Ca–P–Ca 82 to 169°). Through its 2 P, Ca3 shares an edge with 1 Ca, and corners with 10 Ca (Ca–P–Ca 83 to 155°). That count leaves out Sb.", "The crystal lies 29 meV per atom above another structure of this formula, one from Alexandria in space group Pnma. That structure has a formation energy of −1.287 eV per atom and 30.3 Å³ per atom, and is listed with 20 atoms in its primitive cell. On its own mesh of k-points, that structure's gap is 1.5 eV in r²SCAN+rVV10.", "No moments survive from a start with parallel spins.", "The band gap is indirect, from Γ to a point near k = (0.6, 0.29, −0.28). The least direct gap lies at a point near k = (0.26, 0.14, 0.22). Here k is in the reciprocal axes of the conventional cell."], "on_the_method": {"known_error": "On compounds with a large volume per atom in our tests, it missed measured formation enthalpies by 0.06 eV per atom and volumes by 1.7% on average. Its competing phases and elements may have used any of our builds. Put on one zero, their energies agreed within 0.13 meV per atom in nine of ten, but about one magnetic run in fifty ended in another state."}}, "run_times": {"relaxation_and_ground_state": ["The learned potential PET-MAD, first guess at the structure, which DFT may not use (20 atoms): 9 s on 4 vCPUs (AMD EPYC).", "r²SCAN+rVV10 single point, 2 runs (20 atoms): 8 s (20 k-points, spin-polarised) and 17 s (72 k-points) on 16 vCPUs (Intel Xeon).", "r²SCAN+rVV10 single point (20 atoms, 16 k-points): 14 s on 4 vCPUs (Intel Xeon).", "r²SCAN+rVV10 relaxation (20 atoms, 20 k-points, 5 steps): 9 s on 16 vCPUs (AMD EPYC).", "r²SCAN+rVV10 single point with band energies, 3 runs (20 atoms, 20 k-points): from 8 s (bands at 17 k-points) to 24 s (bands at 39 k-points) on 16 vCPUs, summing to 53 s.", "r²SCAN+rVV10+SOC single point with band energies (20 atoms, 16 k-points, bands at 16 k-points): 15 s on 16 vCPUs (AMD EPYC).", "Together these used 29 vCPU-minutes."]}}